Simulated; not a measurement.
{"formula": "Sr(HSeO3)2", "space_group": "P-1", "property": "Seebeck coefficient against doping and temperature", "of": {"carriers": "holes"}, "method": {"name": "Boltzmann equation at a constant relaxation time, on r²SCAN's bands with spin–orbit coupling and without rVV10", "program": "The DFT code and BoltzTraP2 26.3.1", "known_error": "In our only tests with gaps over 1 eV in r²SCAN, on three oxides and TiCoSb, whose gaps reach 2.2 eV, it fell short of all 14 measured coefficients, typically by a third."}, "notes": ["BoltzTraP2 interpolated the bands from 157 k-points that symmetry leaves distinct, and misses further points near the edges by about 3 meV.", "Each mass is that of one parabolic band with as many holes and the same conductivity or Seebeck coefficient.", "The values without an axis are for grains of all orientations side by side. In so low a symmetry the axes are the conductivity's principal ones, which are found anew at each doping and temperature.", "While one sign of carrier conducts, the coefficient depends on how the relaxation time changes with energy, and not on its length. The second set of values has scattering in proportion to the density of states, which in doped crystals missed measurements by more, nearly always falling short, and sometimes had the wrong sign.", "The highest power factor is sought among the dopings of 10¹⁷ to 10²¹ per cm³ that give the coefficient the carriers' own sign, and leave the Fermi level within 0.5 eV of the gap.", "Doping only moves the Fermi level in the static crystal's bands, which is crude at 10²¹ per cm³. Phonon drag and polarons are left out, and whether the crystal can be so doped or so heated isn't calculated.", "The remaining notes are on the crystal's structure and ground state.", "The gap in r²SCAN+rVV10 is typically 20 to 30% too narrow, by our tests."], "values": {"net_doping_per_cm3": [1e+18, 1e+19, 1e+20, 1e+21], "seebeck_coefficient_microvolt_per_K": {"300 K": [634, 437, 244, 83], "600 K": [722, 524, 327, 142], "900 K": [769, 570, 373, 180]}, "seebeck_coefficient_with_scattering_by_density_of_states_microvolt_per_K": {"300 K": [571, 374, 182, 22], "600 K": [662, 464, 267, 86], "900 K": [718, 519, 322, 134]}, "seebeck_coefficient_by_axis_microvolt_per_K": {"best conducting": {"300 K": [632, 434, 241, 80], "600 K": [715, 516, 319, 133], "900 K": [759, 561, 363, 174]}, "second": {"300 K": [637, 439, 246, 88], "600 K": [725, 527, 331, 148], "900 K": [777, 579, 381, 188]}, "third": {"300 K": [638, 440, 246, 82], "600 K": [736, 538, 341, 154], "900 K": [778, 580, 381, 183]}}, "conductivity_over_relaxation_time_1e18_per_ohm_m_s": {"300 K": [0.0082, 0.082, 0.79, 5.7], "600 K": [0.0053, 0.053, 0.52, 4.2], "900 K": [0.0038, 0.038, 0.37, 3.2]}, "conductivity_over_relaxation_time_by_axis_1e18_per_ohm_m_s": {"best conducting": {"300 K": [0.013, 0.12, 1.2, 8.5], "600 K": [0.0079, 0.079, 0.77, 6.0], "900 K": [0.0054, 0.054, 0.53, 4.5]}, "second": {"300 K": [0.0072, 0.072, 0.7, 5.3], "600 K": [0.0048, 0.048, 0.47, 3.9], "900 K": [0.0035, 0.035, 0.35, 3.1]}, "third": {"300 K": [0.0048, 0.048, 0.46, 3.3], "600 K": [0.0033, 0.033, 0.32, 2.6], "900 K": [0.0025, 0.025, 0.25, 2.1]}}, "fermi_level_below_the_valence_band_top_eV": {"300 K": [-0.13, -0.07, 0.0, 0.09], "600 K": [-0.33, -0.21, -0.08, 0.06], "900 K": [-0.55, -0.37, -0.19, 0.01]}, "conductivity_mass_in_electron_masses": {"300 K": [3.4, 3.5, 3.6, 4.9], "600 K": [5.3, 5.3, 5.4, 6.7], "900 K": [7.4, 7.4, 7.5, 8.7]}, "seebeck_mass_in_electron_masses": {"300 K": [3.0, 3.0, 3.0, 2.9], "600 K": [2.9, 2.9, 2.9, 2.8], "900 K": [2.8, 2.8, 2.8, 2.7]}, "highest_power_factor_over_relaxation_time_1e10_W_per_m_K2_s": {"300 K": 5.6, "600 K": 9.0, "900 K": 10}, "doping_at_that_power_factor_per_cm3": {"300 K": 3e+20, "600 K": 6e+20, "900 K": 9e+20}, "seebeck_coefficient_at_that_power_factor_microvolt_per_K": {"300 K": 161, "600 K": 183, "900 K": 186}, "gap_of_these_bands_eV": 4.77}, "structure": {"cell": {"a": 5.866, "b": 7.249, "c": 7.609, "alpha": 96.45, "beta": 104.37, "gamma": 106.39}, "sites": [["Sr", "2i", 0.166, 0.2817, 0.4469], ["H", "2i", 0.2461, 0.0359, 0.9465], ["H", "2i", 0.4385, 0.0454, 0.6909], ["Se", "2i", 0.1494, 0.7583, 0.2256], ["Se", "2i", 0.4272, 0.7013, 0.8617], ["O", "2i", 0.0516, 0.5579, 0.311], ["O", "2i", 0.0624, 0.9169, 0.3476], ["O", "2i", 0.2591, 0.1329, 0.0545], ["O", "2i", 0.2811, 0.8588, 0.7821], ["O", "2i", 0.4726, 0.5853, 0.6798], ["O", "2i", 0.4794, 0.8291, 0.3431]], "relaxed_in": "r²SCAN+rVV10", "starting_structure": "a calculated one from the Materials Project"}, "ground_state": {"method": "r²SCAN+rVV10", "program": "dft", "energy_above_hull_meV_per_atom": 0, "magnetic_order": "none"}, "notes_on_the_results": {"notes": ["The bands have a gap of 4.77 eV, against a gap of 4.78 eV without spin–orbit coupling.", "Within 0.3 eV of their top, the valence bands have maxima at Γ (one valley) and at the zone-boundary point k = (0, 0.5, 0) (one valley, 0.19 eV lower). Here k is in the reciprocal axes of the conventional cell. Valleys with a barrier of under 15 meV between them count as one."]}, "run_times": {"this_property": ["r²SCAN single point (22 atoms, 36 k-points): 14 s on 4 vCPUs (AMD EPYC).", "r²SCAN single point (22 atoms, 140 k-points): 13 s on 16 vCPUs (AMD EPYC).", "r²SCAN single point with band energies, 3 runs (22 atoms, 36 k-points): from 8 s (bands at 15 k-points) to 11 s (bands at 52 k-points) on 16 vCPUs (AMD EPYC), summing to 30 s.", "r²SCAN+SOC single point with band energies, 2 runs (22 atoms, 36 k-points): 78 s (bands at 71 k-points) and 1.7 min (bands at 126 k-points) on 16 vCPUs (Intel Xeon).", "BoltzTraP2, band interpolation and Boltzmann transport (22 atoms, 17 bands, 157 irreducible k-points): 6 s on 4 vCPUs (AMD EPYC).", "BoltzTraP2, band interpolation and search for valleys (22 atoms, 17 bands, 157 irreducible k-points): 2 s on 4 vCPUs (AMD EPYC).", "Together these used 61 vCPU-minutes."]}}